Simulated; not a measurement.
{"formula": "TiInBi", "space_group": "Ima2", "property": "electric field gradients and quadrupole couplings", "method": {"name": "r²SCAN", "program": "dft", "known_error": "In our tests on 74 crystals, none a known magnet or with a U, 83 quadrupole couplings lay typically 10% from the measured ones, but small ones can be far off, and in four salts with nearly degenerate d orbitals Fe's Mössbauer splittings were mostly 1.6 to 3 times too large."}, "notes": ["The gradients are for atoms at rest. Vzz is the tensor's principal value of largest size. A coupling is the size of eQVzz/h, for the isotope's tabulated quadrupole moment Q (Stone, IAEA, INDC(NDS)-0833, 2021, and for Bi arXiv:2503.19488). The gradients are calculated with harder PAW data than usual, which can change the gradients at elements other than Bi by about a tenth.", "Spin–orbit coupling is left out, which can move the gradients at and beside In and Bi. In our tests it moved some heavy elements' by next to nothing, and Bi's in Bi₂Se₃ by over half.", "The gradients are those of the magnetic state, whose order, uneven filling of the orbitals or slight distortion can give a site a gradient or an asymmetry that the structure's symmetry forbids. Where it makes a site's atoms differ, the largest is given. An NQR line leaves out the hyperfine field of that order, which would split it.", "The remaining notes are on the crystal's structure and ground state.", "r²SCAN can give a metal moments that are too large, or that the real one lacks, and can choose the wrong order."], "caution": "Some of these results are doubtful; see the notes after them.", "values": {"sites": {"Ti": {"Vzz_1e21_V_per_m2": -3.44, "asymmetry": 0.27, "isotope": "49Ti", "quadrupole_coupling_size_MHz": 20.5, "highest_NQR_line_MHz": 4.37}, "In": {"Vzz_1e21_V_per_m2": -29.0, "asymmetry": 0.33, "isotope": "115In", "quadrupole_coupling_size_MHz": 542, "highest_NQR_line_MHz": 89.5}, "Bi": {"Vzz_1e21_V_per_m2": -44.5, "asymmetry": 0.18, "Vzz_axis": "at 36° to its shortest bond (to Ti)", "isotope": "209Bi", "quadrupole_coupling_size_MHz": 454, "highest_NQR_line_MHz": 75.4}}}, "structure": {"cell": {"a": 5.662, "b": 7.12, "c": 7.088}, "sites": [["Ti", "4a", 0, 0, 0], ["In", "4b", 0.25, 0.1748, 0.3241], ["Bi", "4b", 0.25, 0.6644, 0.1619]], "relaxed_in": "r²SCAN", "starting_structure": "a calculated one from the Alexandria database"}, "ground_state": {"method": "r²SCAN", "program": "dft", "energy_above_hull_meV_per_atom": 107, "magnetic_order": "antiferromagnetic"}, "notes_on_the_results": {"notes": ["By Löwdin's projections, Bi's p orbital along the axis of Vzz holds 1.24 electrons, and the two across it 1.04 each on average. These counts move charge from anions to cations, so they compare only between sites with like neighbours, and to about 0.03 electron. In our tests such counts followed large changes of a gradient, but not always those of about 10%.", "At Ti and In, a coarser mesh of k-points may change the gradient by up to a quarter, or by 0.04 × 10²¹ V/m² where it is small."]}, "run_times": {"this_property": ["r²SCAN single point with electric field gradients, 2 runs (12 atoms, spin-polarised, 800 eV cutoff): 4.4 min (672 k-points) and 13 min (300 k-points) on 16 vCPUs (Intel Xeon).", "r²SCAN single point (12 atoms, 320 k-points, spin-polarised): 3.2 min on 16 vCPUs (Intel Xeon).", "Together these used 5.4 vCPU-hours."]}}